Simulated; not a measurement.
{"film": "amorphous In–Zn oxide (In:Zn = 1:2)", "defect": "one added H", "method": "Plane-wave PAW DFT in VASP 6.6.1, with the potentials In_d, Ga_d_GW, Zn, O and H, at 450 eV, in a periodic amorphous cell of about 72 metal atoms, made self-consistent at the one k-point (¼, ¼, ¼). Each run begins with a rough one in PBEsol, which in a charged cell gives a BRMIX warning, as it starts from neutral atoms. Every run is a single point at a structure that r²SCAN relaxed in our DFT code, in a cell that a learned potential had quenched. A defect's structure is a minimum from a search about one site. It needn't be the lowest there, nor its charge the stable one. The cell has one defect for about 100 O, and a uniform background cancels any charge. Its O are matched to the perfect film's by the least movement, which also names any vacant site, and a distance from the defect is from the nearest of that site and its H. r²SCAN and LAK are meta-GGAs, and HSE06 is a screened hybrid. A shift is a core electron's binding energy, as XPS sees it, less its element's mean in the perfect cell. An initial-state shift has no hole, and is that of the depth of r²SCAN's 1s level, for the metals too. A shift with the hole comes from the cost in total energy of taking an electron from one atom's O 1s, In 3d, Ga 2p or Zn 2p shell and out of the cell, while the valence electrons relax, without spin, and the atoms and the other core electrons are held. That cost less the 1s level's depth is set against its mean over eight O, or two atoms of that metal, drawn at random from the perfect cell, and the difference is added to the initial-state shift. A defect's cell is aligned with the perfect one on the levels of the half of the atoms that lie furthest from the defect. The atoms described are any hydroxyl's O, the nearest metal to any H on metal and, where electrons are trapped, the nearby metal or pair of metals whose spheres gain most s electrons in r²SCAN. Beside an H, those must also match the metals that hold the electrons in our DFT code. If that leaves no O or no metal, the most changed one is added, which is that within 4 Å whose 1s level the defect moves most, up or down. In, Ga and Zn count as bonded to O within 2.65, 2.35 and 2.5 Å, and to H within 2.45, 2.2 and 2.25, and H to O within 1.3.", "film's_making": "The film is modelled by 7 cubic, periodic and stoichiometric cells of 156 atoms, with no surface and no hydrogen of their own. A learned potential cooled each from a melt, at 10 K/ps from 1,900 to 700 K, at no pressure. 1 more of this film's cells was dropped for beginning to crystallise. r²SCAN relaxed the cells to zero pressure, though a cube keeps a shear stress of about 1 GPa, and aged them: it put a vacancy (neutral, and +2) or a proton at each O, or a hydride beside each metal atom, relaxed, undid that and relaxed again, and kept any form that was over 0.04 eV lower with no O–O or metal–metal bond. A wider search can still find lower ones. A sputtered or ALD film isn't made so, and its structure may differ.", "known_errors": "An initial-state shift can have the wrong sign beside a defect: in our first 450 or so defects, r²SCAN's hole added 0.4 to 1.0 eV at a hydroxyl, and took 0.3 to 1.0 eV from a metal with trapped electrons, 0.2 ± 0.1 from a hydride's metal and 0.1 ± 0.2 from an O beside a vacancy. Beside a charged defect that was alone, with no free carriers, the shifts would be roughly 0.2 eV higher for each positive charge and lower for each negative one, which can be 100% of them, and that isn't added. The few drawn atoms leave the zero of the shifts with a hole unsure by about 0.04 eV, or 8% of a shift of 0.5 eV. In five defects' cells, a cutoff of 600 eV or four k-points moved r²SCAN's shifts by at most 0.01 eV, or 2% of their mean size. Between gases, such shifts were within about 5% of those of PySCF with all electrons, though each metal had only two or three gases. No larger cell was tried, and no second code has repeated a film.", "lab_check": "Against hydroxyls' measured O 1s shifts in eight crystalline hydroxides and oxyhydroxides, r²SCAN's were 14% (0.16 eV) off on average, mostly too small, which passes our bar of 25%. LAK's and HSE06's were 12% off. In amorphous InGaZnO₄, ZnGa₂O₄ and ZnAl₂O₄, seven separations of O 1s from a metal's line, less the same in that metal's own oxide, were 92% (0.23 eV) off in r²SCAN, which misses that bar, though the sources themselves scatter by 0.1 to 0.3 eV. The shifts of metal–metal bonds in GaSe and InSe had the right sign and were 33% too small, but are too few for a test. No shift at a vacancy or a hydride was checked.", "series": "XPS shifts: added H atoms in amorphous In–Zn oxide (In:Zn = 1:2)", "cell": {"name": "cell 1, site 98", "atoms_with_no_defect": "In24 Zn48 O84", "side_Å": 12.46, "film's_density_g/cm³": 6.17}, "charge": "−1", "hydrogen_is": "H on metal", "atoms_within_4_Å_of_the_defect_or_described_below,_by_their_numbers_in_this_cell,_xyz_in_Å": "H 156: 0.00 0.00 0.00; In 9: 0.20 -0.83 1.65; In 13: 0.59 0.72 -1.70; O 98: -0.35 1.19 2.32; O 90: 2.49 0.28 -1.08; O 82: 0.62 -1.84 -1.98; O 149: -1.37 0.54 -2.35; O 108: -1.75 -1.71 1.45; In 0: -2.22 1.49 1.49; O 146: 2.08 -0.03 2.26; Zn 53: -1.34 -1.44 -2.46; Zn 67: 2.50 -1.72 -1.15; O 93: 0.33 2.84 -1.81; O 151: -1.60 3.07 0.17; O 119: 0.70 -2.94 1.82; O 117: 2.25 2.71 0.55; Zn 36: 0.51 3.58 0.10; In 6: 1.59 2.12 2.51; O 141: -3.73 0.43 0.70; Zn 51: 3.63 1.44 -0.04; O 121: -3.07 -1.89 -1.69; In 15: -1.82 2.99 -1.92; O 128: 1.51 0.44 -3.67; Zn 60: -1.12 -3.61 1.31", "about_this_form": ["This form came from a search for H on metal, which usually isn't the lowest at this charge: in r²SCAN a hydroxyl beside a metal–metal bond is often lower."], "atoms": [{"line": "O 1s of atom 98", "is": "the most changed O within 4 Å", "neighbours_(and_how_many_O_each_metal_has)": "In at 2.07 Å (5 O), In at 2.16 Å (6 O), In at 2.19 Å (5 O), In at 2.24 Å (5 O)", "from_the_defect_Å": 2.63, "in_the_perfect_film": "In at 2.11 Å (5 O), In at 2.13 Å (5 O), In at 2.26 Å (6 O), In at 2.32 Å (6 O)", "moved_from_there_Å": 1.72, "initial-state_shift_in_r²SCAN_eV": -0.08, "of_which_the_change_from_the_perfect_film_eV": -0.51, "shift_with_the_hole_eV": {"r²SCAN": -0.03, "LAK": -0.02, "HSE06": 0.02}}, {"line": "In 3d of atom 9", "is": "the nearest metal to an H on metal", "neighbours": "O at 2.13, 2.15, 2.18, 2.19 and 2.46 Å; H at 1.86 Å; nearest metal Zn at 3.10 Å", "from_the_defect_Å": 1.86, "in_the_perfect_film": "O at 2.11, 2.12, 2.13, 2.17 and 2.25 Å; nearest metal Zn at 3.00 Å", "moved_from_there_Å": 0.76, "initial-state_shift_in_r²SCAN_eV": 0.3, "of_which_the_change_from_the_perfect_film_eV": -0.13, "shift_with_the_hole_eV": {"r²SCAN": 0.1, "LAK": 0.12, "HSE06": 0.11}}], "other_atoms_within_4_Å": {"columns": "the atom (and its neighbours), its distance from the defect in Å, its initial-state shift in r²SCAN, and the change in that from the perfect film, in eV", "rows": ["In 13 (5 O and 1 H, was 6 O) 1.94 0.04 0.01", "O 90 (In2Zn2) 2.73 -0.29 -0.02", "O 82 (InZn4, was In2Zn3) 2.77 0.25 -0.39", "O 149 (In2Zn2) 2.77 -0.18 -0.07", "O 108 (In3Zn) 2.84 -0.16 -0.01", "In 0 (5 O) 3.06 0.05 -0.09", "O 146 (In3Zn) 3.07 0.06 -0.13", "Zn 53 (4 O) 3.15 0.37 -0.03", "Zn 67 (4 O) 3.24 0.02 -0.11", "O 93 (In2Zn2) 3.39 0.24 0.01", "O 151 (In2Zn2) 3.47 0.27 0.13", "O 119 (InZn3) 3.52 0.10 0.05", "O 117 (InZn3) 3.57 -0.22 -0.07", "Zn 36 (5 O) 3.62 -0.17 -0.05", "In 6 (6 O) 3.65 -0.22 -0.38", "O 141 (In2Zn) 3.82 -0.63 -0.01", "Zn 51 (4 O) 3.91 -0.23 -0.10", "O 121 (In2Zn2) 3.98 0.34 -0.01", "In 15 (6 O) 3.99 0.07 0.12", "O 128 (In2Zn2) 4.00 0.08 -0.28", "Zn 60 (4 O) 4.00 0.30 0.12"]}, "initial-state_shifts_in_r²SCAN_of_the_cell's_84_O": {"mean_change_from_the_perfect_film_of_the_13_within_4_Å_eV": -0.1, "greatest_eV": {"here": 0.64, "at_the_same_sites_in_the_perfect_film": 0.64}, "number_over_+0.8_eV": {"here": 0, "at_the_same_sites_in_the_perfect_film": 0}}, "rough_addition_to_the_shifts_beside_the_defect_if_it_were_alone,_with_no_background_or_free_carriers,_as_a_point_charge_in_the_film's_calculated_static_permittivity_eV": -0.19, "mean_seconds_for_one_hole_on_16_vCPUs,_with_the_last_two_starting_from_r²SCAN's_orbitals": {"the start in PBEsol": 193, "r²SCAN": 278, "LAK": 283, "HSE06": 1936}, "run_times": ["r²SCAN ground state, with core levels and field gradients, in VASP, 2 runs (156 to 157 atoms): 519 to 585 s each on 16 vCPUs (AMD EPYC, Intel Xeon).", "single points with a core hole in r²SCAN, then LAK, then HSE06, in VASP, 2 runs (157 atoms): 2,543 to 2,840 s each on 16 vCPUs (AMD EPYC, Intel Xeon).", "LAK ground state, with core levels and field gradients, in VASP (157 atoms): 521 s on 16 vCPUs (Intel Xeon).", "HSE06 ground state, with core levels and field gradients, in VASP (157 atoms): 3,117 s on 16 vCPUs (AMD EPYC)."]}